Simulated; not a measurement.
{"material": "amorphous In₀.₆Y₀.₄O₁.₅ on GaN", "family": "amorphous insulators on GaN and silicon carbide", "design": {"channel": "GaN", "host": "In", "guest": "Y", "share": 0.4, "nitrogen": 0}, "what": "one cell of amorphous In₀.₆Y₀.₄O₁.₅", "formula": "In25Y17O63", "method": "Quenched from the melt with the learned potential PET-MAD, which also gave the vibrations, and relaxed with its cell in r²SCAN (our DFT code). The gap with vibrations is from one snapshot, so its difference from the gap at rest is noisy. A gap is at Γ. It passes over one filled level for every 20 anions, and up to as many empty ones that are spread over fewer than ten atoms. The optical permittivity is from r²SCAN in VASP.", "check_against_measurements": {"summary": "Barriers for holes were compared with 18 photoemission values from three groups, mostly of simple oxides on GaN. A change of insulator within one group's values was 0.63 eV off, against 1.03 eV for predicting no change, but among the metal oxides alone it was hardly better than predicting no change. Barriers for electrons failed the same check (1.6 eV off, no better than no change), and oxynitrides, the interface's own dipole and the other properties are unchecked.", "properties": {"barrier for holes": {"bar": "missed, with an error in a change of 0.63 eV, where 0.5 was allowed and predicting no change gives 1.03", "least_change_taken_as_resolved": "0.65 eV"}}, "failed": {"barrier for electrons": "an error in a change of 1.63 eV, against a bar of 0.50 and 1.60 for predicting no change"}}, "known_limit": "Against 12 measured cases on GaN and SiC, ten of this method's conduction edges were within about 0.8 eV, as often high as low. MgO's was about 3 eV too low, and that of an oxide of Al and Ti 1.5 eV too high. So a change in the barrier for electrons between insulators was no better than predicting none.", "caveats": ["By our own rule, a cell is partly crystallised if its cations' strongest Bragg peak is over half a perfect crystal's. Glassy ones have 0.15 to 0.4 of it, and some lie between.", "The hybrid's gaps of these glasses can miss those of real films by about 2 eV either way. Silica's is 9.9 eV against a measured 8.9 (Afanas'ev and Stesmans, 2000), and MgO's barriers on GaN are 2.3 eV for holes and 0.1 for electrons, against a measured 1.2 and 2.8 (Supardan and colleagues, 2019)."], "quench_ps": 14.4, "partly_crystallised": true, "density_g_cm3": 6.052, "optical_permittivity_zz": 4.066, "gap_ev": {"r2scan": 2.506, "hse06": 3.451, "dielectric_dependent_pbe0": 4.144, "dielectric_dependent_pbe0_with_vibrations": 3.986}, "cations": {"In": {"anions_around": 5.44, "median_bond_angstrom": 2.155}, "Y": {"anions_around": 6.529, "median_bond_angstrom": 2.296}}, "largest_force_left_ev_angstrom": 0.033, "structure_from_learned_potential": {"lattice_angstrom": [[11.394, 0.0, 0.0], [0.0, 11.394, 0.0], [0.0, 0.0, 11.394]], "sites_fractional": [["In", 0.3779, 0.1215, 0.037], ["O", 0.9946, 0.8096, 0.5981], ["In", 0.7641, 0.6269, 0.9879], ["Y", 0.6766, 0.7126, 0.6075], ["In", 0.0815, 0.1529, 0.0641], ["Y", 0.9038, 0.4819, 0.4582], ["O", 0.1007, 0.9224, 0.4034], ["In", 0.126, 0.9753, 0.8499], ["Y", 0.4639, 0.4877, 0.5387], ["O", 0.0497, 0.4593, 0.306], ["Y", 0.9518, 0.7821, 0.4065], ["O", 0.3786, 0.6987, 0.8349], ["O", 0.5934, 0.9443, 0.2255], ["O", 0.7416, 0.2361, 0.0505], ["O", 0.6093, 0.6146, 0.4441], ["O", 0.5608, 0.6941, 0.2143], ["O", 0.7805, 0.3915, 0.331], ["In", 0.9852, 0.5887, 0.1823], ["O", 0.7719, 0.8421, 0.4983], ["O", 0.175, 0.2726, 0.6561], ["Y", 0.9449, 0.9002, 0.082], ["In", 0.0159, 0.4474, 0.904], ["O", 0.8887, 0.9168, 0.2798], ["In", 0.7012, 0.9003, 0.8786], ["In", 0.4791, 0.9956, 0.5941], ["O", 0.2998, 0.0307, 0.5615], ["Y", 0.1599, 0.3035, 0.2905], ["O", 0.7497, 0.1512, 0.2815], ["O", 0.6178, 0.947, 0.7123], ["O", 0.8059, 0.7929, 0.7613], ["O", 0.6314, 0.7562, 0.9658], ["O", 0.3773, 0.5904, 0.3579], ["Y", 0.4462, 0.3254, 0.2975], ["O", 0.384, 0.5274, 0.9937], ["In", 0.8575, 0.201, 0.9012], ["O", 0.0717, 0.5287, 0.5361], ["Y", 0.8507, 0.9511, 0.6474], ["In", 0.9958, 0.0652, 0.3393], ["In", 0.1424, 0.9349, 0.5771], ["O", 0.3271, 0.7362, 0.1132], ["O", 0.2131, 0.8619, 0.7288], ["O", 0.9017, 0.7157, 0.0749], ["In", 0.4824, 0.7388, 0.3856], ["In", 0.1975, 0.5613, 0.4], ["O", 0.9948, 0.2129, 0.2273], ["In", 0.4775, 0.5453, 0.8322], ["O", 0.1037, 0.603, 0.7948], ["O", 0.3688, 0.8735, 0.3528], ["In", 0.8511, 0.3168, 0.1768], ["O", 0.1069, 0.6994, 0.2945], ["O", 0.871, 0.5537, 0.8526], ["O", 0.9844, 0.0593, 0.9459], ["O", 0.589, 0.5531, 0.6809], ["Y", 0.1946, 0.4746, 0.6757], ["In", 0.6043, 0.1238, 0.7988], ["O", 0.7751, 0.9669, 0.0329], ["O", 0.1869, 0.3818, 0.8646], ["O", 0.0865, 0.1958, 0.4464], ["Y", 0.5022, 0.8357, 0.0885], ["Y", 0.7261, 0.9765, 0.3688], ["Y", 0.3177, 0.2458, 0.7892], ["O", 0.9304, 0.3246, 0.7764], ["O", 0.3846, 0.4262, 0.7163], ["O", 0.5567, 0.4481, 0.1879], ["In", 0.9518, 0.6746, 0.7215], ["In", 0.2606, 0.3976, 0.0303], ["O", 0.8602, 0.0833, 0.4957], ["O", 0.0906, 0.0006, 0.1765], ["O", 0.4871, 0.8036, 0.5677], ["O", 0.5645, 0.0621, 0.4468], ["O", 0.1104, 0.5373, 0.0452], ["In", 0.4421, 0.0373, 0.3018], ["O", 0.6385, 0.5064, 0.9144], ["In", 0.3429, 0.7542, 0.6703], ["In", 0.4127, 0.5779, 0.1716], ["O", 0.0317, 0.0383, 0.69], ["In", 0.7138, 0.2498, 0.4356], ["O", 0.2423, 0.1036, 0.9052], ["In", 0.2655, 0.2025, 0.5117], ["O", 0.3605, 0.9747, 0.1384], ["O", 0.5488, 0.0339, 0.9618], ["O", 0.3244, 0.1754, 0.3392], ["Y", 0.2158, 0.6833, 0.9503], ["O", 0.291, 0.3835, 0.4523], ["O", 0.2994, 0.4291, 0.2098], ["Y", 0.7554, 0.4365, 0.7365], ["O", 0.8585, 0.6285, 0.3344], ["O", 0.5071, 0.1862, 0.1712], ["O", 0.2309, 0.2339, 0.1144], ["O", 0.7876, 0.0703, 0.7938], ["Y", 0.9835, 0.2163, 0.6169], ["O", 0.8214, 0.3297, 0.5646], ["O", 0.675, 0.2867, 0.8331], ["In", 0.6908, 0.5558, 0.2748], ["O", 0.459, 0.1509, 0.6971], ["O", 0.5539, 0.3389, 0.4547], ["In", 0.6625, 0.0843, 0.1191], ["O", 0.4201, 0.2828, 0.9526], ["O", 0.9688, 0.3058, 0.0177], ["O", 0.2996, 0.6098, 0.5742], ["Y", 0.2182, 0.8621, 0.2318], ["O", 0.1123, 0.841, 0.9756], ["O", 0.83, 0.5858, 0.6099], ["Y", 0.5896, 0.3533, 0.0144], ["O", 0.8092, 0.4997, 0.1237]]}, "structure_after_r2scan": {"lattice_angstrom": [[11.066, 0.369, 0.264], [0.369, 11.574, -0.136], [0.264, -0.136, 11.567]], "sites_fractional": [["In", 0.3788, 0.1208, 0.0425], ["O", 0.0097, 0.8165, 0.5894], ["In", 0.7716, 0.6297, 0.9911], ["Y", 0.6697, 0.7254, 0.6174], ["In", 0.0829, 0.1444, 0.0585], ["Y", 0.9028, 0.4923, 0.462], ["O", 0.0976, 0.9289, 0.3941], ["In", 0.1241, 0.9751, 0.8418], ["Y", 0.4799, 0.4819, 0.546], ["O", 0.0566, 0.4638, 0.3151], ["Y", 0.9543, 0.7859, 0.405], ["O", 0.375, 0.6922, 0.8415], ["O", 0.5878, 0.9591, 0.229], ["O", 0.7399, 0.2373, 0.0497], ["O", 0.616, 0.6089, 0.4533], ["O", 0.5645, 0.6906, 0.2237], ["O", 0.7908, 0.3948, 0.3328], ["In", 0.9883, 0.5898, 0.1889], ["O", 0.7732, 0.8464, 0.5013], ["O", 0.17, 0.2747, 0.6559], ["Y", 0.9391, 0.898, 0.0781], ["In", 0.0086, 0.434, 0.916], ["O", 0.8886, 0.9142, 0.2783], ["In", 0.6892, 0.9034, 0.8799], ["In", 0.4623, 0.9729, 0.6132], ["O", 0.3028, 0.0329, 0.5215], ["Y", 0.1587, 0.299, 0.287], ["O", 0.7465, 0.15, 0.2828], ["O", 0.6174, 0.9153, 0.7087], ["O", 0.8211, 0.8017, 0.7648], ["O", 0.6336, 0.7616, 0.9739], ["O", 0.386, 0.5751, 0.3541], ["Y", 0.4556, 0.3297, 0.2972], ["O", 0.4048, 0.5045, 0.9987], ["In", 0.8509, 0.1947, 0.8964], ["O", 0.0687, 0.5436, 0.5428], ["Y", 0.8434, 0.9519, 0.6477], ["In", 0.9861, 0.0699, 0.332], ["In", 0.146, 0.9451, 0.5628], ["O", 0.3282, 0.7296, 0.1082], ["O", 0.2448, 0.901, 0.7097], ["O", 0.9086, 0.7151, 0.0762], ["In", 0.4731, 0.7228, 0.4017], ["In", 0.2017, 0.5547, 0.3992], ["O", 0.994, 0.2165, 0.2276], ["In", 0.4821, 0.5396, 0.8323], ["O", 0.1397, 0.6412, 0.7711], ["O", 0.3664, 0.8512, 0.3353], ["In", 0.8461, 0.3191, 0.1704], ["O", 0.1129, 0.6967, 0.2918], ["O", 0.892, 0.559, 0.8487], ["O", 0.9764, 0.0568, 0.9441], ["O", 0.5946, 0.5553, 0.6842], ["Y", 0.2013, 0.473, 0.6686], ["In", 0.5868, 0.1412, 0.8066], ["O", 0.7665, 0.9652, 0.0314], ["O", 0.1882, 0.3977, 0.8613], ["O", 0.0848, 0.1976, 0.4434], ["Y", 0.5049, 0.8337, 0.111], ["Y", 0.7168, 0.9795, 0.3722], ["Y", 0.3012, 0.2398, 0.7937], ["O", 0.9273, 0.3173, 0.7836], ["O", 0.3918, 0.4214, 0.7153], ["O", 0.5706, 0.4476, 0.1898], ["In", 0.9666, 0.6784, 0.7082], ["In", 0.2625, 0.3964, 0.0317], ["O", 0.8467, 0.0953, 0.4947], ["O", 0.0823, 0.999, 0.1671], ["O", 0.4651, 0.7892, 0.5775], ["O", 0.5458, 0.0276, 0.4611], ["O", 0.1104, 0.5315, 0.0451], ["In", 0.42, 0.021, 0.3293], ["O", 0.6525, 0.5098, 0.9178], ["In", 0.3102, 0.733, 0.6847], ["In", 0.4174, 0.5753, 0.1716], ["O", 0.025, 0.0422, 0.6854], ["In", 0.7358, 0.2554, 0.438], ["O", 0.2297, 0.1034, 0.911], ["In", 0.2678, 0.2096, 0.507], ["O", 0.3545, 0.9801, 0.1482], ["O", 0.5443, 0.0375, 0.9548], ["O", 0.3326, 0.1852, 0.3323], ["Y", 0.2103, 0.6777, 0.9544], ["O", 0.2919, 0.3854, 0.4618], ["O", 0.3017, 0.4261, 0.2086], ["Y", 0.7636, 0.4465, 0.7439], ["O", 0.8593, 0.634, 0.3373], ["O", 0.5061, 0.2107, 0.1478], ["O", 0.2249, 0.2374, 0.1085], ["O", 0.7684, 0.0702, 0.7931], ["Y", 0.9814, 0.2181, 0.6164], ["O", 0.829, 0.345, 0.5679], ["O", 0.6673, 0.2951, 0.8304], ["In", 0.6955, 0.557, 0.2775], ["O", 0.4459, 0.1344, 0.7003], ["O", 0.5606, 0.3274, 0.4548], ["In", 0.6584, 0.0917, 0.1239], ["O", 0.418, 0.2702, 0.9382], ["O", 0.969, 0.296, 0.0161], ["O", 0.3076, 0.601, 0.5671], ["Y", 0.2118, 0.8586, 0.2258], ["O", 0.1131, 0.8422, 0.9624], ["O", 0.8307, 0.5954, 0.6191], ["Y", 0.5781, 0.3567, 0.0109], ["O", 0.8241, 0.5036, 0.1246]]}, "run_times": ["r²SCAN and HSE06 on the channel's crystal in our DFT code (4 atoms): 11 s on 16 vCPUs (Intel Xeon).", "melt, quench and vibrations of the glass with PET-MAD, 6 runs (105 atoms): 1,404 to 2,245 s each on 4 vCPUs (AMD EPYC).", "r²SCAN relaxation of the glass in our DFT code, 6 runs (105 atoms): 129 to 662 s each on 16 vCPUs (AMD EPYC, Intel Xeon).", "levels of the glass in our DFT code, once with HSE06 and twice with dielectric-dependent PBE0, 6 runs (105 atoms): 390 to 559 s each on 16 vCPUs (Intel Xeon).", "melt and quench of the insulator on the channel with PET-MAD, 10 runs (292 atoms): 1,237 to 1,645 s each on 16 vCPUs (AMD EPYC).", "r²SCAN relaxation of the stack in our DFT code, 10 runs (382 atoms): 281 to 666 s each on 16 vCPUs (AMD EPYC, Intel Xeon)."]}